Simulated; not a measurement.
{"formula": "TiAuGaAl", "space_group": "Pmmm", "property": "plasma frequency and Fermi velocity", "method": {"name": "r²SCAN", "program": "The DFT code and BoltzTraP2 26.3.1", "known_error": "In our tests on 28 metals, its plasma frequencies missed the measured ones by 13% in the median and were mostly too high, most of all in the magnets Fe and FeSn, at 1.7 and 2.6 times the measured."}, "notes": ["BoltzTraP2 interpolated the bands from 510 irreducible k-points. The sums over the Fermi surface are at 300 K, without spin–orbit coupling. The plasma frequency is Drude's, unscreened. All electrons are taken to have one mean free path λ, which isn't calculated. Correlations that make electrons heavier are left out."], "values": {"plasma_frequency_eV": 4.79, "rms_fermi_velocity_1e5_m_per_s": 5.32, "resistivity_times_mean_free_path_1e-16_ohm_m2": 12.3, "lowest_plasma_frequency_eV": 4.63, "highest_plasma_frequency_eV": 5.08, "resistivity_times_mean_free_path_along_best_axis_1e-16_ohm_m2": 10.7, "resistivity_times_mean_free_path_along_worst_axis_1e-16_ohm_m2": 13.7}, "structure": {"cell": {"a": 3.851, "b": 3.96, "c": 4.135}, "sites": [["Ti", "1a", 0, 0, 0], ["Au", "1g", 0, 0.5, 0.5], ["Ga", "1f", 0.5, 0.5, 0], ["Al", "1d", 0.5, 0, 0.5]], "relaxed_in": "r²SCAN", "starting_structure": "a calculated one from the Alexandria database"}, "ground_state": {"method": "r²SCAN", "program": "dft", "energy_above_hull_meV_per_atom": 19, "magnetic_order": "none"}, "notes_on_the_results": {"notes": ["The plasma frequency is 5.08 eV along a, 4.63 along c and 4.63 along b, with a root mean square of 4.79. On their own k-mesh, these sums have 0.49 states per eV and atom at the Fermi level.", "The resistivity times λ is 10.7 × 10⁻¹⁶ Ω m² along a, 12.8 along c and 13.7 along b, with a harmonic mean of 12.3."]}, "run_times": {"this_property": ["r²SCAN single point with band energies, 3 runs (4 atoms, 686 k-points): from 10 s (bands at 200 k-points) to 12 s (bands at 510 k-points) on 4 vCPUs (AMD EPYC), summing to 33 s.", "BoltzTraP2, band interpolation and Boltzmann transport, 2 runs (4 atoms, 3 bands): 10 s (200 irreducible k-points) and 10 s (510 irreducible k-points) on 4 vCPUs (AMD EPYC).", "Together these used 3.5 vCPU-minutes."]}}